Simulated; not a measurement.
{"formula": "Nb6Mo5Mn", "space_group": "Immm", "property": "altermagnetism and spin splitting", "method": {"name": "r²SCAN", "program": "dft", "known_error": "Its classing of a given order agreed with a second analysis for all 137 antiferromagnets in our tests, so it is as sure as the calculated order and structure."}, "notes": ["The remaining notes are on the crystal's structure and ground state.", "r²SCAN can give a metal moments that are too large, or that the real one lacks, and can choose the wrong order."], "values": {"is_altermagnet": false, "largest_spin_moment_within_a_sphere_μB": 3.07}, "structure": {"cell": {"a": 4.531, "b": 6.42, "c": 13.65}, "sites": [["Nb", "4g", 0, 0.2467, 0], ["Nb", "8l", 0, 0.2517, 0.3321], ["Mo", "2b", 0, 0.5, 0.5], ["Mo", "4i", 0, 0, 0.1672], ["Mo", "4j", 0.5, 0, 0.3372], ["Mn", "2c", 0.5, 0.5, 0]], "relaxed_in": "r²SCAN", "starting_structure": "a calculated one from the Alexandria database"}, "ground_state": {"method": "r²SCAN", "program": "dft", "energy_above_hull_meV_per_atom": 26, "magnetic_order": "antiferromagnetic"}, "notes_on_the_results": {"notes": ["In the calculated order, spins are parallel out to 7.86 Å, and opposed in all of the Mn–Mn pairs at 7.87 Å and in none at 9.06 Å. The real crystal's pattern can be another.", "It isn't an altermagnet, since a translation takes one spin's atoms to the other's, which makes the two spins' bands the same at every k-point. None of the orders that were searched is one."]}}